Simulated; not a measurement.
{"formula": "Ce2O2Se", "space_group": "P-3m1", "property": "effective masses", "method": {"name": "r²SCAN without spin–orbit coupling or phonons, as the bare bands' conductivity masses, averaged over each edge's carriers at 300 K", "program": "The DFT code and BoltzTraP2 26.3.1"}, "notes": ["A carrier's mass is the harmonic mean over directions.", "The distance to the next band is the least at one k-point, among the states within 0.1 eV of the edge.", "The moments are held in their order, which a real crystal may have lost at 300 K. Another order, even of nearly the same energy, can halve or double a heavy mass.", "Values are capped at 50 mₑ. A heavier mass is only rough, and the interpolation's noise can make it far too light.", "The remaining notes are on the crystal's structure and ground state.", "r²SCAN leaves the 4f electron of trivalent Ce at the Fermi level, which can make an insulator a metal. A partly filled 4f shell has several states in r²SCAN, and a calculation can end in one that is up to 0.1 eV per atom above the lowest.", "Beside the open 4f shell of trivalent Ce, Eu or Yb, the gap in r²SCAN usually opens at the 4f levels, and was 4 to 8 times too narrow in our tests on five oxides.", "r²SCAN can choose the wrong magnetic order, or give one to a crystal that really has none."], "caution": "Some of these results are doubtful; see the notes after them.", "structure": {"cell": {"a": 4.027, "c": 7.107}, "sites": [["Ce", "2d", "1/3", "2/3", 0.2895], ["O", "2d", "1/3", "2/3", 0.6246], ["Se", "1a", 0, 0, 0]], "relaxed_in": "r²SCAN", "starting_structure": "a calculated one from the Materials Project"}, "values": {"electron_mass_mₑ": 5.4, "electron_masses_by_direction_mₑ": {"in the ab plane": 4.1, "along c": 13}, "electron_density_of_states_mass_mₑ": 8.8, "effective_density_of_conduction_states_at_300_K_per_cm3": 6.6e+20, "distance_to_the_next_conduction_band_of_its_spin_eV": 0.01, "hole_mass_mₑ": 36, "hole_masses_by_direction_mₑ": {"in the ab plane": 26, "along c": "over 50"}, "hole_density_of_states_mass_mₑ": 29, "effective_density_of_valence_states_at_300_K_per_cm3": 3.9e+21, "distance_to_the_next_valence_band_of_its_spin_eV": 0.0}, "ground_state": {"method": "r²SCAN", "program": "dft", "energy_above_hull_meV_per_atom": 0, "magnetic_order": "antiferromagnetic"}, "notes_on_the_results": {"notes": ["Holes: 25.6 mₑ in the ab plane and 190 along c, with a harmonic mean of 35.9. Their density-of-states mass, with all bands and valleys, is 28.8 mₑ. Two bands of one spin meet at the edge, to within 5 meV.", "HSE06 puts a band edge in another valley, so the masses may differ from these.", "The gap of these bands, 0.52 eV, is well under HSE06's, 2.61, so their edges may be other states than the real ones, or have other shapes.", "The conduction band may be cerium's 4f, which r²SCAN misplaces.", "The magnetic cell is twice as large as the crystal's primitive cell. That folds the bands, so the next band can be the same one, brought from another wavevector.", "The remaining notes are on the crystal's structure and ground state.", "An estimate puts this formula's other structure higher. It rests on a stored DFT result in the DFT code's r²SCAN."], "on_the_method": {"known_error": "We have no test on magnets or on bands as narrow as its electrons' and holes', whose masses depend strongly on the functional, and whose real carriers often hop as small polarons."}}, "run_times": {"this_property": ["r²SCAN single point with band energies, 4 runs (10 atoms, 225 k-points, spin-polarised): from 14 s (bands at 36 k-points) to 55 s (bands at 320 k-points) on 16 vCPUs, summing to 2.2 min.", "r²SCAN single point with band energies, 2 runs (10 atoms, 225 k-points, spin-polarised): 60 s (bands at 1 k-point) and 66 s (bands at 15 k-points) on 4 vCPUs (Intel Xeon).", "BoltzTraP2, band interpolation and Boltzmann transport (10 atoms, 14 bands, 138 irreducible k-points): 8 s on 4 vCPUs (Intel Xeon).", "Together these used 44 vCPU-minutes."]}}